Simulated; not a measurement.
{"formula": "C15H13FN2O", "space_group": "P2_1", "property": "Bader charges", "method": {"name": "r²SCAN+rVV10, with Bader's analysis of the density", "program": "our DFT code", "known_error": "In our tests on over 100 crystals, our DFT code's and VASP's mean charges of an element differed by 0.01 e in the median, and by about 0.3 e at most, in perchlorates, where our DFT code's match a calculation with all the electrons."}, "notes": ["Sites are numbered by element in the order of the structure's list, and are given only where an element's atoms differ by 0.05 e or more.", "A Bader charge is not an oxidation state: in a salt it's usually smaller, and in an alloy it also counts how the atoms share the space.", "Our own script averages the atoms' charges, and gives any maximum of the density on a bond between two like atoms of a non-metal or metalloid to those atoms.", "The remaining notes are on the crystal's structure and ground state.", "In a crystal of molecules, the gap in r²SCAN+rVV10 was typically 35 to 45% narrower than by G₀W₀ in our tests."], "values": {"mean_charges_e": {"C": 0.19, "H": 0.13, "O": -1.26, "N": -1.31, "F": -0.69}, "charges_of_unlike_sites_e": {"C1": 0.01, "C2": -0.03, "C3": 0.47, "C4": 1.55, "C5": 0.0, "C6": -0.05, "C7": -0.03, "C8": 0.01, "C9": 0.75, "C10": 0.37, "C11": -0.05, "C12": -0.03, "C13": -0.02, "C14": -0.02, "C15": -0.04, "H1": 0.12, "H2": 0.5, "H3": 0.49, "H4": 0.07, "H5": 0.05, "H6": 0.05, "H7": 0.04, "H8": 0.05, "H9": 0.04, "H10": 0.06, "H11": 0.08, "H12": 0.05, "H13": 0.08, "N1": -1.36, "N2": -1.27}, "mean_basin_volumes_Å3": {"C": 10.1, "H": 6.0, "O": 16.7, "N": 15.2, "F": 16.6}}, "structure": {"cell": {"a": 6.574, "b": 7.668, "c": 12.421, "beta": 103}, "sites": [["C", "2a", 0.0185, 0, 0.3684], ["C", "2a", 0.0571, 0.4081, 0.7285], ["C", "2a", 0.1134, 0.5265, 0.5606], ["C", "2a", 0.1857, 0.003, 0.0429], ["C", "2a", 0.2617, 0.344, 0.7529], ["C", "2a", 0.2952, 0.3, 0.1969], ["C", "2a", 0.2789, 0.86, 0.7319], ["C", "2a", 0.3169, 0.466, 0.5823], ["C", "2a", 0.3435, 0.2438, 0.8531], ["C", "2a", 0.3523, 0.135, 0.0286], ["C", "2a", 0.3711, 0.3947, 0.2931], ["C", "2a", 0.355, 0.7666, 0.8284], ["C", "2a", 0.3899, 0.3728, 0.6788], ["C", "2a", 0.4316, 0.235, 0.1354], ["C", "2a", 0.4157, 0.9239, 0.6707], ["H", "2a", 0.0431, 0.8826, 0.2148], ["H", "2a", 0.0574, 0.6588, 0.0387], ["H", "2a", 0.1218, 0.4572, 0.9832], ["H", "2a", 0.1762, 0.0513, 0.3887], ["H", "2a", 0.1288, 0.2767, 0.1697], ["H", "2a", 0.1128, 0.8839, 0.7042], ["H", "2a", 0.2626, 0.446, 0.3393], ["H", "2a", 0.2485, 0.7161, 0.8761], ["H", "2a", 0.3548, 0.9986, 0.5963], ["H", "2a", 0.4145, 0.4926, 0.5248], ["H", "2a", 0.4746, 0.1573, 0.8509], ["H", "2a", 0.4817, 0.0573, 0.0113], ["H", "2a", 0.4511, 0.824, 0.301], ["O", "2a", 0.2399, 0.8637, 0.0912], ["N", "2a", 0.0135, 0.5461, 0.9963], ["N", "2a", 0.2672, 0.2539, 0.9388], ["F", "2a", 0.0409, 0.6151, 0.4658]], "relaxed_in": "r²SCAN+rVV10", "starting_structure": "a measured one from the Crystallography Open Database"}, "ground_state": {"method": "r²SCAN+rVV10", "program": "our DFT code", "energy_above_hull_meV_per_atom": 224, "magnetic_order": "none"}, "notes_on_the_results": {"notes": ["The basins leave out 4% of the cell, where the density is under 0.001 electrons per bohr³.", "The remaining notes are on the crystal's structure and ground state.", "Its volume ends 8% smaller than in the measured structure from which it began. The calculation leaves out thermal and zero-point expansion."]}, "run_times": {"this_property": ["Our DFT code, r²SCAN+rVV10 single point with Bader charges (64 atoms, 75 k-points): 71 s on 16 vCPUs (Intel Xeon)."]}}